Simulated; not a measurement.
{"formula": "InZr3F15", "space_group": "R-3c", "property": "lattice thermal conductivity", "of": {"temperature_K": 600}, "method": {"name": "the phonons' Boltzmann equation with three-phonon, four-phonon and isotope scattering, and wave-like tunnelling between branches, on forces from r²SCAN", "program": "The DFT code, phono3py 4.13 and FourPhonon 1.3, with our own scripts for the force constants", "known_error": "In our tests near 300 K, some in PBEsol, crystals that were too anharmonic for this method or had imaginary modes came out at 0.3 to 4 times the measured value."}, "notes": ["The crystal is taken as perfectly ordered, and any mixing of its elements on one kind of site, as in a solid solution, would usually lower the conductivity, and greatly if their masses differ widely.", "An element's sites are numbered in the order in which the structure lists them.", "Wavevectors q are in the reciprocal axes of the conventional cell. After ≡ comes the shortest equivalent one.", "The remaining notes are on the crystal's structure and ground state.", "The gap of a halide in r²SCAN is typically 25 to 35% too narrow, by our tests."], "caution": "Some of these results are doubtful; see the notes after them.", "values": {"conductivity_W_per_m_K": null}, "structure": {"cell": {"a": 12.125, "c": 11.135}, "sites": [["In", "6a", 0, 0, 0.25], ["Zr", "18e", 0.4304, 0, 0.25], ["F", "18e", 0.7119, 0, 0.25], ["F", "36f", 0.0513, 0.4753, 0.6236], ["F", "36f", 0.0761, 0.1593, 0.1393]], "relaxed_in": "r²SCAN", "starting_structure": "a calculated one from the Materials Project"}, "ground_state": {"method": "r²SCAN", "program": "dft", "energy_above_hull_meV_per_atom": 0, "magnetic_order": "none"}, "notes_on_the_results": {"notes": ["The conductivity isn't settled, since at 600 K the calculated widths of its phonons are on average 8.3% of their frequencies, and we trust this perturbation theory only up to 8%. The fitted force constants give no imaginary phonon.", "The solution itself came to 1.78 W/(m K), as a mean over directions. That and the figures below may be far off, and count as no values. In our tests, crystals that were too anharmonic mostly came out at 0.4 to 0.9 times their measured conductivities, but CuI at 4 times. The force constants were fitted to the forces in 38 randomly displaced supercells, with Born charges found by perturbation theory with r²SCAN.", "By direction, the solution came to 1.63 W/(m K) in the plane of a and b, and 2.07 along c.", "The heat capacity is 3.17 MJ/(m³ K). In displacements as large as classical thermal motion's, the cubic forces are 23% of the harmonic ones. The strongest bonds set that figure, which says little of a loosely held atom. Over all the modes, most of which carry little heat, the phonons' widths are on average 8.3% of their frequencies. Four-phonon collisions make 28% of the scattering of those that carry the heat.", "Half of the heat is carried by phonons below 80 cm⁻¹, and nine tenths below 268, in a spectrum that reaches 640. Half is carried by free paths of over 1.9 nm, in modes that hold 1.9% of the heat capacity. Half is carried by phonons that are faster than 2.4 km/s, and half by those that live longer than 0.77 ps. These medians follow whichever modes still carry the heat, so more scattering can raise them.", "By frequency, in steps of 50 cm⁻¹ from zero, the shares of the heat are 32, 32, 13, 7, 4, 4 and 3%, with 4% above 350. By branch, counted from the lowest at each wavevector, the first 6 carry 19, 15, 7, 8, 3 and 4%, and the other 108 together 45%.", "These are the 8 modes with the largest shares of the heat on this mesh of 135 wavevectors, each with its number of equivalent wavevectors, its frequency, speed and lifetime, and their joint share: branch 2 at q = (1/3, 0, 0), ×6, 39 cm⁻¹, 4.7 km/s, 2.5 ps, 6.1%; branch 1 at q = (0, 1/3, 1/5), ×6, 43 cm⁻¹, 4.7 km/s, 2.4 ps, 4.8%; branch 1 at q = (1/3, 0, 0), ×6, 34 cm⁻¹, 3.6 km/s, 3.0 ps, 4.3%; branch 4 at q = (0, 1/3, 1/5), ×6, 62 cm⁻¹, 4.8 km/s, 1.6 ps, 3.2%; branch 2 at q = (1/3, 0, 1/5), ×6, 32 cm⁻¹, 2.6 km/s, 4.3 ps, 2.5%; branch 4 at q = (1/3, 0, 0), ×6, 57 cm⁻¹, 4.4 km/s, 1.2 ps, 2.4%; branch 2 at q = (0, 0, 1/5), ×2, 25 cm⁻¹, 4.2 km/s, 7.2 ps, 2.3%; branch 1 at q = (0, 0, 1/5), ×2, 25 cm⁻¹, 4.2 km/s, 7.2 ps, 2.3%. The modes nearest Γ also stand for the longer waves that the mesh misses, so their shares, and those of the lowest frequencies, depend on the mesh. The four-phonon rates are sampled at random, so the lifetime and share of a mode that is scattered mostly that way can be far off.", "It would be 21% higher without four-phonon scattering, the same with one isotope of each element, and the same by relaxation times, which treat every collision as resisting the flow. Tunnelling between modes gives 58% of it, or 1.0 W/(m K), which is left out of the shares of the heat above. Our own correction for the longest sound waves, which phono3py's mesh samples poorly, gives 5% of the conductivity. In grains of 100 nm, whose walls scatter every phonon, it is 1.74 W/(m K), or 98% as much. That includes 1.0 W/(m K) of tunnelling, which was calculated again with the walls' scattering added to the modes' widths. Of the heat in those grains, tunnelling aside, half is carried below 83 cm⁻¹ and nine tenths below 271, and the lowest three branches carry 38%. With tunnelling, the conductivity within such a grain is 1.60 W/(m K) along a, 1.60 along b and 2.01 along c. Tunnelling isn't calculated again for the mean values without four-phonon scattering and with one isotope of each element, but is held at 1.0 W/(m K).", "By the fitted force constants, the lowest optical mode at Γ is 60 cm⁻¹, with 40% of its kinetic energy on In, 36% on F (20% on F3 and 13% on F2) and 25% on Zr; and the lowest mode of the waves that double the cell, at q = (0, 1/2, 1) ≡ (1/2, 1/2, 0), is 22 cm⁻¹, with 68% of its kinetic energy on F (29% on F3 and 26% on F2), 19% on Zr and 13% on In. Under 40 cm⁻¹ the fit can be off by tens of cm⁻¹, and can hide a weak instability. A mode can be low because its atoms are heavy, so these shares needn't show which atom is held most loosely.", "At 600 K its phonons are strongly damped. Heat then also shifts their frequencies, which is left out, and can change the value by a third or more.", "A separate calculation of its harmonic spectrum, by frozen waves, found no imaginary mode at its own wavevectors."]}, "run_times": {"this_property": ["Drawing of randomly displaced supercells: 3 s on 4 vCPUs (Intel Xeon).", "r²SCAN single point, 42 runs: from 9 s (114 atoms, 4 k-points) to 42 s (190 atoms, 4 k-points) on 16 vCPUs (AMD EPYC), summing to 15 min.", "r²SCAN DFPT permittivity and Born charges with their ground state (38 atoms, 3×3×3 k-mesh, further k-points of its own for the field's response): 17 s on 16 vCPUs (AMD EPYC).", "phono3py and FourPhonon, phonon Boltzmann transport with three-phonon scattering and randomly sampled four-phonon processes, after a fit of force constants to given forces (38 atoms, 135 three-phonon q-points): 7.7 min on 16 vCPUs (AMD EPYC).", "Together these used 6.2 vCPU-hours."]}}